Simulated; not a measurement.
{"formula": "Mg4In5Al", "space_group": "P4/mmm", "property": "orbital make-up of the electronic states", "method": {"name": "r²SCAN, with Löwdin's projections of the states", "program": "our DFT code", "known_error": "In our tests on 61 crystals, our DFT code and VASP agreed within 0.05 eV on a centre and 1 point on a share nine times in ten, but another choice of orbitals often changes a share by 10 to 60% of itself, and typically moves a centre by 0.1 eV, or by 0.3 for an early metal's d and 0.7 for a metal's p."}, "notes": ["Our DFT code projects the states on free atoms' orbitals, made orthogonal by Löwdin's method, and our own script averages over energy, so counts and shares are approximate.", "A shell's centre is the mean energy of the middle 80% of its filled states, over all its element's atoms, and its marks are the means around their 10% and 90% points. Its count includes its share of the bonds, so a formally empty shell has one too.", "Energies are from the Fermi level, and states are counted down to −17 eV. A shell may have gaps between its marks, so its centre is a mean and needn't be a level. Weight in a distant band can pull a mark far out, and the centre too.", "Densities of states are of both spins, and are converged to about 5%, except beside narrow peaks and in dips. Those at the Fermi level are averaged over about 0.1 eV, so beside a steep edge they take in its tail.", "The rest of the states lies in shells that aren't named, such as most elements' outer s, or in no orbital, as between the atoms. Most metals' empty p shells aren't projected on, so their neighbours' counts and shares take in part of that weight.", "These states are calculated without spin–orbit coupling, which would split In 5p."], "structure": {"cell": {"a": 3.215, "c": 21.661}, "sites": [["Mg", "2g", 0, 0, 0.101], ["Mg", "2g", 0, 0, 0.3022], ["In", "1c", 0.5, 0.5, 0], ["In", "2h", 0.5, 0.5, 0.2016], ["In", "2h", 0.5, 0.5, 0.4045], ["Al", "1b", 0, 0, 0.5]], "relaxed_in": "r²SCAN", "starting_structure": "a calculated one from the Alexandria database"}, "values": {"filled_shells": {"In 5s": {"electrons_per_atom": 1.4, "centre_eV": -5.35, "lower_mark_eV": -8.6, "upper_mark_eV": -1.4}, "In 5p": {"electrons_per_atom": 2.6, "centre_eV": -3.19, "lower_mark_eV": -7.1, "upper_mark_eV": -0.6}, "Al 3p": {"electrons_per_atom": 1.8, "centre_eV": -4.29, "lower_mark_eV": -8.5, "upper_mark_eV": -0.8}}, "states_at_the_fermi_level_per_eV_per_atom": 0.38, "mean_states_per_eV_per_atom_in_ranges_from_the_fermi_level": {"−1.5 to 0 eV": 0.37, "−0.3 to 0 eV": 0.37, "0 to 0.3 eV": 0.37, "0 to 1.5 eV": 0.4}, "shares_at_the_fermi_level_percent": {"In 5p": 54, "In 5s": 13, "Al 3p": 7, "the rest": 26}, "states_at_the_fermi_level_per_eV_per_atom_of_its_element": {"In 5s": 0.1, "In 5p": 0.41, "Al 3p": 0.26}}, "ground_state": {"method": "r²SCAN", "program": "our DFT code", "energy_above_hull_meV_per_atom": 45, "magnetic_order": "none"}, "notes_on_the_results": {"notes": ["Within 1.5 eV of the Fermi level the density of states, per eV and atom and averaged over about 0.1 eV, is highest (0.47) at +1.15 eV. Within 1.5 eV of the Fermi level it is lowest (0.35) at −0.45 eV."]}, "run_times": {"this_property": ["Our DFT code, r²SCAN single point with density of states (10 atoms, 363 k-points, 1,200-point k-mesh for the density of states): 12 s on 16 vCPUs (AMD EPYC)."]}}